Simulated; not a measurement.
{"formula": "Na2CeCo3F12", "space_group": "R-3m", "property": "band gap", "method": {"name": "HSE06, without phonons or spin–orbit coupling", "program": "dft", "known_error": "In our tests on 44 magnetic insulators of 3d metals, HSE06 missed the measured gap, mostly an edge of absorption, by 0.7 eV on average, and was usually too wide."}, "notes": ["Excitations within a partly filled d shell can absorb light far below this gap.", "Coordinates of k are in the reciprocal axes of the conventional cell.", "The remaining notes are on the crystal's structure and ground state.", "A non-collinear magnetic order, of which none was calculated, may be lower.", "r²SCAN+U can choose the wrong magnetic order, or give one to a crystal that really has none."], "caution": "The crystal's structure or ground state is in some doubt; see the notes after the results.", "structure": {"cell": {"a": 6.848, "c": 21.109}, "sites": [["Na", "6c", 0, 0, 0.423], ["Ce", "3a", 0, 0, 0], ["Co", "9d", 0.5, 0, 0.5], ["F", "18h", 0.1363, 0.8637, 0.1993], ["F", "18h", 0.141, 0.859, 0.0651]], "relaxed_in": "r²SCAN+U (U = 1 eV on Ce and 2.3 eV on Co)", "starting_structure": "a calculated one from the Alexandria database"}, "values": {"band_gap_eV": 2.56, "gap_type": "direct", "valence_top_at": "zone-boundary point k = (0, 0, 1.5)", "conduction_bottom_at": "zone-boundary point k = (0, 0, 1.5)", "least_direct_gap_eV": 2.56, "sizes_of_the_largest_moments_within_atomic_spheres_μB": {"Co": 2.6}}, "ground_state": {"method": "r²SCAN+U", "program": "dft", "energy_above_hull_meV_per_atom": 176, "band_gap_eV": 1.26, "magnetic_order": "ferrimagnetic", "kind_of_order_is_decided_in_this_method": false}, "notes_on_the_results": {"notes": ["Both edges belong to the minority spin.", "The conduction bands are as low at Γ, to within 0.01 eV.", "The remaining notes are on the crystal's structure and ground state.", "The magnetic order is undecided, since the lowest states are too close to rank with confidence.", "The gap depends on the order: in r²SCAN+U and on the same k-points, another state, with opposed spins and no net moment, has a gap that is 0.07 eV wider."]}, "run_times": {"this_property": ["HSE06 single point with band energies (18 atoms, 25 k-points, bands at 5 k-points, spin-polarised): 4.0 min on 16 vCPUs (AMD EPYC)."]}}